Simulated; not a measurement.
{"formula": "FeGeO3", "space_group": "C2/c", "property": "band gap", "method": {"name": "HSE06, without phonons or spin–orbit coupling", "program": "dft", "known_error": "In our tests on 44 magnetic insulators of 3d metals, HSE06 missed the measured gap, mostly an edge of absorption, by 0.7 eV on average, and was usually too wide."}, "notes": ["Whether the gap is direct is judged in the zone of the magnetic cell, which is twice as large as the crystal's primitive cell and folds its bands.", "The remaining notes are on the crystal's structure and ground state.", "A crystal with this formula and space group has been made, but this one began from another, predicted structure, and needn't have the same arrangement of atoms.", "r²SCAN+U can choose the wrong magnetic order, or give one to a crystal that really has none."], "values": {"band_gap_eV": 1.93, "gap_type": "direct", "least_direct_gap_eV": 1.93, "sizes_of_the_largest_moments_within_atomic_spheres_μB": {"Fe": 3.49}}, "structure": {"cell": {"a": 10.421, "b": 9.14, "c": 5.592, "beta": 111.78}, "sites": [["Fe", "4e", 0, 0.0933, 0.25], ["Fe", "4e", 0, 0.7342, 0.25], ["Ge", "8f", 0.2089, 0.4087, 0.2066], ["O", "8f", 0.1118, 0.09, 0.6607], ["O", "8f", 0.1158, 0.2471, 0.1402], ["O", "8f", 0.1441, 0.4703, 0.8805]], "relaxed_in": "r²SCAN+U (U = 2.5 eV on Fe)", "starting_structure": "a calculated one from the Alexandria database"}, "ground_state": {"method": "r²SCAN+U", "program": "dft", "energy_above_hull_meV_per_atom": 39, "band_gap_eV": 1.38, "magnetic_order": "antiferromagnetic"}, "notes_on_the_results": {"notes": ["The remaining notes are on the crystal's structure and ground state.", "Another structure of this formula, a measured one (COD 9016139) in space group C2/c too but with its atoms arranged differently, lies 31 meV per atom below the crystal."]}, "run_times": {"this_property": ["HSE06 single point with band energies (40 atoms, 16 k-points, bands at 4 k-points, spin-polarised): 75 s on 32 vCPUs (AMD EPYC)."]}}